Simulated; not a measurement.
{"formula": "KNd(SO4)2", "space_group": "P2_1/c", "property": "band gap", "method": {"name": "HSE06, without phonons or spin–orbit coupling", "program": "our DFT code"}, "notes": ["HSE06's band edges were sought on its k-mesh, at points where the ground state's bands lie at or near their edges, and where its own levels pointed to a narrower gap. So a place that symmetry doesn't fix is usually taken from those bands, and is only rough.", "Real 4f levels can lie within the gap, and absorb light below it.", "Coordinates of k are in the reciprocal axes of the conventional cell.", "The remaining notes are on the crystal's structure and ground state.", "Nd is calculated as trivalent, with its 4f electrons held in the core, so their moment and levels are left out. Its PAW file is pslibrary's, regenerated with an added f projector that was set by agreement with VASP."], "values": {"band_gap_eV": 7.5, "gap_type": "indirect", "valence_top_at": "Γ", "conduction_bottom_at": "near k = (0.04, 0.37, 0)", "least_direct_gap_eV": 7.54, "least_direct_gap_at": "near k = (0, 0.25, 0)"}, "structure": {"cell": {"a": 8.568, "b": 7.186, "c": 10.7, "beta": 92.56}, "sites": [["K", "4e", 0.0638, 0.1469, 0.3437], ["Nd", "4e", 0.442, 0.6695, 0.6507], ["S", "4e", 0.2223, 0.6572, 0.4089], ["S", "4e", 0.3135, 0.1661, 0.6092], ["O", "4e", 0.1017, 0.5276, 0.3686], ["O", "4e", 0.1462, 0.1419, 0.6069], ["O", "4e", 0.1939, 0.7489, 0.5302], ["O", "4e", 0.2476, 0.6988, 0.8119], ["O", "4e", 0.3604, 0.1667, 0.188], ["O", "4e", 0.3709, 0.179, 0.482], ["O", "4e", 0.3756, 0.558, 0.437], ["O", "4e", 0.4004, 0.0107, 0.6767]], "relaxed_in": "r²SCAN", "starting_structure": "a measured one from the Crystallography Open Database"}, "ground_state": {"method": "r²SCAN", "program": "our DFT code", "energy_above_hull_meV_per_atom": 0, "band_gap_eV": 6.28, "magnetic_order_without_4f_moments": "none"}, "notes_on_the_results": {"on_the_method": {"known_error": "In our tests on 19 crystals other than halides to which it gave over 6 eV, HSE06 missed the measured gap, mostly an edge of absorption, by 0.65 eV on average, and was usually too narrow."}}, "run_times": {"this_property": ["Our DFT code, HSE06 single point with band energies (48 atoms, 12 k-points, bands at 8 k-points): 7.2 min on 32 vCPUs (AMD EPYC)."]}}